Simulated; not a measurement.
{"formula": "Ba2CuGa3Al4", "space_group": "P-4m2", "property": "orbital make-up of the electronic states", "method": {"name": "r²SCAN, with Löwdin's projections of the states", "program": "our DFT code", "known_error": "In our tests on 61 crystals, our DFT code and VASP agreed within 0.05 eV on a centre and 1 point on a share nine times in ten, but another choice of orbitals often changes a share by 10 to 60% of itself, and typically moves a centre by 0.1 eV, or by 0.3 for an early metal's d and 0.7 for a metal's p."}, "notes": ["Our DFT code projects the states on free atoms' orbitals, made orthogonal by Löwdin's method, and our own script averages over energy, so counts and shares are approximate.", "A shell's centre is the mean energy of the middle 80% of its filled states, over all its element's atoms, and its marks are the means around their 10% and 90% points. Its count includes its share of the bonds, so a formally empty shell has one too.", "Energies are from the Fermi level, and states are counted down to −12 eV, or −17 for Ba 5p, Ga 4s, Ga 4p and Al 3p. A shell may have gaps between its marks, so its centre is a mean and needn't be a level. Weight in a distant band can pull a mark far out, and the centre too.", "Densities of states are of both spins, and are converged to about 5%, except beside narrow peaks and in dips. Those at the Fermi level are averaged over about 0.1 eV, so beside a steep edge they take in its tail.", "The rest of the states lies in shells that aren't named, such as most elements' outer s, or in no orbital, as between the atoms. Most metals' empty p shells aren't projected on, so their neighbours' counts and shares take in part of that weight.", "The empty d shell of Ba is projected on for the shares, and not for the counts.", "The d shell of Ba is wide enough to take in part of the neighbours' states, so its weight at the Fermi level can be too high.", "These states are calculated without spin–orbit coupling, which would split Ba 5p."], "structure": {"cell": {"a": 4.468, "c": 11.08}, "sites": [["Ba", "2g", 0, 0.5, 0.2457], ["Cu", "1a", 0, 0, 0], ["Ga", "1b", 0.5, 0.5, 0], ["Ga", "2g", 0, 0.5, 0.6357], ["Al", "1c", 0.5, 0.5, 0.5], ["Al", "1d", 0, 0, 0.5], ["Al", "2g", 0, 0.5, 0.8824]], "relaxed_in": "r²SCAN", "starting_structure": "a calculated one from the Alexandria database"}, "values": {"filled_shells": {"Ba 5p": {"electrons_per_atom": 5.9, "centre_eV": -13.32, "lower_mark_eV": -13.5, "upper_mark_eV": -11.8}, "Cu 3d": {"electrons_per_atom": 9.7, "centre_eV": -3.0, "lower_mark_eV": -3.5, "upper_mark_eV": -2.3}, "Ga 4s": {"electrons_per_atom": 1.1, "centre_eV": -6.51, "lower_mark_eV": -8.7, "upper_mark_eV": -2.6}, "Ga 4p": {"electrons_per_atom": 2.6, "centre_eV": -2.73, "lower_mark_eV": -7.0, "upper_mark_eV": -0.6}, "Al 3p": {"electrons_per_atom": 2.3, "centre_eV": -3.0, "lower_mark_eV": -8.4, "upper_mark_eV": -0.5}}, "states_at_the_fermi_level_per_eV_per_atom": 0.34, "mean_states_per_eV_per_atom_in_ranges_from_the_fermi_level": {"−1.5 to 0 eV": 0.45, "−0.3 to 0 eV": 0.38, "0 to 0.3 eV": 0.31, "0 to 1.5 eV": 0.31}, "shares_at_the_fermi_level_percent": {"Al 3p": 36, "Ba 5d": 25, "Ga 4p": 23, "Cu 3d": 3, "Ga 4s": 1, "the rest": 12}, "states_at_the_fermi_level_per_eV_per_atom_of_its_element": {"Ba 5d": 0.42, "Cu 3d": 0.11, "Ga 4s": 0.017, "Ga 4p": 0.26, "Al 3p": 0.3}}, "ground_state": {"method": "r²SCAN", "program": "our DFT code", "energy_above_hull_meV_per_atom": 61, "magnetic_order": "none"}, "notes_on_the_results": {"notes": ["Within 1.5 eV of the Fermi level the density of states, per eV and atom and averaged over about 0.1 eV, is highest (0.59) at the lower end of that range. Within 1.5 eV of the Fermi level it is lowest (0.21) at +0.85 eV."]}, "run_times": {"this_property": ["Our DFT code, r²SCAN single point with density of states, 2 runs (10 atoms, 256 k-points, 1,350-point k-mesh for the density of states): 18 to 26 s each on 16 vCPUs (AMD EPYC).", "Of these, the runs added for the analysis of the shells (methods run: r²SCAN) used 4.8 vCPU-minutes.", "Of these, the runs added for the analysis of the Fermi level (methods run: r²SCAN) used 6.9 vCPU-minutes.", "A calculation may also rest on runs that weren't added for it."]}}